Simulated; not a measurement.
{"formula": "C6H9N3S", "space_group": "P-1", "property": "band gap", "method": {"name": "HSE06, without phonons or spin–orbit coupling, but for the values that name the coupling", "program": "dft", "known_error": ""}, "notes": ["HSE06's band edges were sought on its k-mesh, at points where the ground state's bands lie at or near their edges, and where its own levels pointed to a narrower gap. So a place that symmetry doesn't fix is usually taken from those bands, and is only rough.", "Coordinates of k are in the reciprocal axes of the conventional cell."], "structure": {"cell": {"a": 8.358, "b": 9.152, "c": 10.563, "alpha": 66.73, "beta": 73.53, "gamma": 76.2}, "sites": [["C", "2i", 0.0701, 0.3691, 0.3387], ["C", "2i", 0.0743, 0.2417, 0.9742], ["C", "2i", 0.0899, 0.7064, 0.0388], ["C", "2i", 0.0998, 0.6361, 0.6167], ["C", "2i", 0.1442, 0.2295, 0.3052], ["C", "2i", 0.1456, 0.144, 0.8914], ["C", "2i", 0.2178, 0.6064, 0.9659], ["C", "2i", 0.2317, 0.5099, 0.5804], ["C", "2i", 0.2526, 0.7563, 0.1831], ["C", "2i", 0.2678, 0.8477, 0.5869], ["C", "2i", 0.3211, 0.0599, 0.8718], ["C", "2i", 0.3259, 0.1851, 0.2486], ["H", "2i", 0.1349, 0.4631, 0.3288], ["H", "2i", 0.1343, 0.2689, 0.0384], ["H", "2i", 0.1292, 0.9327, 0.267], ["H", "2i", 0.1395, 1.0169, 0.6767], ["H", "2i", 0.159, 0.582, 0.8977], ["H", "2i", 0.1698, 0.4078, 0.6011], ["H", "2i", 0.2666, 0.4931, 0.0394], ["H", "2i", 0.2988, 0.5495, 0.4704], ["H", "2i", 0.3236, 0.8332, 0.3102], ["H", "2i", 0.3276, 0.6663, 0.9022], ["H", "2i", 0.3273, 0.4702, 0.644], ["H", "2i", 0.3275, 0.9492, 0.8539], ["H", "2i", 0.3455, 0.161, 0.1515], ["H", "2i", 0.3491, 0.0379, 0.5864], ["H", "2i", 0.3723, 0.0317, 0.9643], ["H", "2i", 0.3945, 0.2827, 0.2269], ["H", "2i", 0.3808, 0.0771, 0.3244], ["H", "2i", 0.4022, 0.1373, 0.7818], ["N", "2i", 0.0289, 0.1396, 0.3283], ["N", "2i", 0.0342, 0.1356, 0.828], ["N", "2i", 0.1117, 0.7719, 0.1297], ["N", "2i", 0.1219, 0.7791, 0.6224], ["N", "2i", 0.234, 0.8517, 0.2555], ["N", "2i", 0.249, 0.9765, 0.6202], ["S", "2i", 0.4279, 0.6281, 0.1606], ["S", "2i", 0.4541, 0.7724, 0.5064]], "relaxed_in": "r²SCAN+rVV10", "starting_structure": "a measured one from the Crystallography Open Database"}, "values": {"band_gap_eV": 3.74, "gap_type": "indirect, but nearly direct", "valence_top_at": "zone-boundary point k = (0.5, 0.5, 0)", "conduction_bottom_at": "zone-boundary point k = (0, 0.5, 0.5)", "least_direct_gap_eV": 3.76, "least_direct_gap_at": "near k = (−0.05, 0.5, 0.31)", "band_gap_with_spin_orbit_eV": 3.74}, "ground_state": {"method": "r²SCAN+rVV10", "program": "dft", "energy_above_hull_meV_per_atom": 179, "band_gap_eV": 2.87, "magnetic_order": "none"}, "notes_on_the_results": {"notes": ["Spin–orbit coupling doesn't change the gap in r²SCAN on this structure, and so is taken not to change HSE06's.", "The remaining notes are on the crystal's structure and ground state.", "Its volume ends 6% smaller than in the measured structure from which it began. The calculation leaves out thermal and zero-point expansion."]}, "run_times": {"this_property": ["HSE06 single point with band energies (76 atoms, 18 k-points, bands at 7 k-points): 39 s on 32 vCPUs (AMD EPYC).", "r²SCAN single point, 2 runs (76 atoms): 8 s (18 k-points) and 50 s (60 k-points) on 16 vCPUs.", "r²SCAN single point with band energies, 2 runs (76 atoms, 18 k-points): 38 s (bands at 40 k-points) and 50 s (bands at 77 k-points) on 16 vCPUs (Intel Xeon).", "r²SCAN+SOC single point with band energies (76 atoms, 18 k-points, with a search for the band edges over many further k-points): 28 s on 16 vCPUs (Intel Xeon).", "Together these used 67 vCPU-minutes.", "Of these, the runs added for a study of the band edges with spin–orbit coupling (methods run: r²SCAN, r²SCAN+SOC) used 46 vCPU-minutes.", "A calculation may also rest on runs that weren't added for it."]}}